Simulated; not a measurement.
{"formula": "CaPt3AuB", "space_group": "P6/mmm", "property": "Bader charges", "method": {"name": "r²SCAN, with Bader's analysis of the density", "program": "our DFT code", "known_error": "In our tests on over 100 crystals, our DFT code's and VASP's mean charges of an element differed by 0.01 e in the median, and by about 0.3 e at most, in perchlorates, where our DFT code's match a calculation with all the electrons."}, "notes": ["Sites are numbered by element in the order of the structure's list, and are given only where an element's atoms differ by 0.05 e or more.", "A Bader charge is not an oxidation state: in a salt it's usually smaller, and in an alloy it also counts how the atoms share the space.", "Our own script averages the atoms' charges, and gives any maximum of the density on a bond between two like atoms of a non-metal or metalloid to those atoms.", "Electrons between the atoms, as in an electride, count as an atom's unless the density has a maximum there.", "The values leave out spin–orbit coupling."], "values": {"mean_charges_e": {"Ca": 1.5, "Pt": -0.5, "Au": -0.38, "B": 0.39}, "charges_of_unlike_sites_e": {"Ca1": 1.53, "Ca2": 1.47}, "mean_basin_volumes_Å3": {"Ca": 13.4, "Pt": 19.8, "Au": 21.0, "B": 6.0}}, "structure": {"cell": {"a": 5.519, "c": 7.57}, "sites": [["Ca", "1a", 0, 0, 0], ["Ca", "1b", 0, 0, 0.5], ["Pt", "6i", 0.5, 0, 0.306], ["Au", "2c", "1/3", "2/3", 0], ["B", "2d", "1/3", "2/3", 0.5]], "relaxed_in": "r²SCAN", "starting_structure": "a calculated one, made by putting other elements into a structure from the Materials Project or the Crystallography Open Database and relaxing it with the learned potential PET-OMat"}, "ground_state": {"method": "r²SCAN", "program": "our DFT code", "energy_above_hull_meV_per_atom": 0, "magnetic_order": "none"}, "run_times": {"this_property": ["Our DFT code, r²SCAN single point with Bader charges (12 atoms, 567 k-points): 32 s on 4 vCPUs (AMD EPYC)."]}}